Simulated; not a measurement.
{"series": "On GaF₃(01-12) with one added GaF₃ unit, HL hands one L to one Ga atom, and leaves with one of the surface's halogen atoms", "what_changes": "the ligand L", "about": "These values are gathered from the members' own records, and the series may have further members that aren't given here. A pair of members is compared in the methods that have both. The methods disagree on it if two put it in opposite orders, each by more than any stated margin, and it's otherwise too close to tell if one is within that margin. Signs are counted likewise. A percentage is null where the mean size is within the margin. Agreement between methods doesn't show that they're right.", "quantities": [{"quantity": "the barrier from the lowest earlier minimum on the surface to the saddle, in eV"}, {"quantity": "the saddle's energy from the gas, in eV"}, {"quantity": "the adsorption energy, in eV", "methods_and_checks": ["A model of a step in thermal atomic layer etching. Materials and reagents are varied systematically, so this pair needn't be a known or workable etch. A star marks what is bound to the surface. Each gas is the one written molecule, though some would condense or form dimers, as those of Al and Ga do strongly. Plane-wave PAW DFT on slabs in the DFT code, with no zero-point terms. A learned potential proposed the structures, r²SCAN+rVV10 converged them, and any other method is a single point on those. This sort missed our check against the temperatures at which chlorosilanes begin to exchange Cl for F on fluoride powders, which tests only an order. Over 14 cases, the path's highest point over the free reagent in r²SCAN+rVV10 put 16 of 22 like pairs (73%) in the measured order, where the mark was 75% and chance gives 50%. No other reagent or sort of surface was tested. Si(CH₃)₄, which doesn't react, lay above SiCl₄ on 5 of the 5 fluorides that have both values, where the mark was 5 of 6. No single step's measured barrier was found. RPBE has no dispersion term, so can put a state that dispersion binds, as it does a large adsorbed molecule, far too high. The methods' agreement is therefore also counted without it. A search with twice the effort and another seed led DFT to a highest saddle or a product over 0.1 eV lower in 8 of 28 repeated cases (by up to 1.19 eV), and to another sort of outcome in 3. On bare oxides alone, it found a lower one in 4 of 7. "], "agreement": {"margin": 0.03, "all methods but RPBE": {"on_each_pair's_order": {"agree": 1, "disagree": 0}}, "all methods": {"on_each_pair's_order": {"agree": 1, "disagree": 0}}, "HSE06-D3(BJ) against r²SCAN+rVV10": {"on_each_pair's_order": {"agree": 1, "disagree": 0}, "mean_difference": 0.33, "mean_absolute_difference_as_percent_of_the_mean_size": 16.5}, "rev-vdW-DF2 against r²SCAN+rVV10": {"on_each_pair's_order": {"agree": 1, "disagree": 0}, "mean_difference": 0.41, "mean_absolute_difference_as_percent_of_the_mean_size": 20.5}, "ωB97M-V against r²SCAN+rVV10": {"on_each_pair's_order": {"agree": 1, "disagree": 0}, "mean_difference": 0.085, "mean_absolute_difference_as_percent_of_the_mean_size": 4.2}, "RPBE against r²SCAN+rVV10": {"on_each_pair's_order": {"agree": 1, "disagree": 0}, "mean_difference": 1.66, "mean_absolute_difference_as_percent_of_the_mean_size": 83.0}}}, {"quantity": "the reaction energy, in eV", "methods_and_checks": ["A model of a step in thermal atomic layer etching. Materials and reagents are varied systematically, so this pair needn't be a known or workable etch. A star marks what is bound to the surface. Each gas is the one written molecule, though some would condense or form dimers, as those of Al and Ga do strongly. Plane-wave PAW DFT on slabs in the DFT code, with no zero-point terms. A learned potential proposed the structures, r²SCAN+rVV10 converged them, and any other method is a single point on those. This sort missed our check against the temperatures at which chlorosilanes begin to exchange Cl for F on fluoride powders, which tests only an order. Over 14 cases, the path's highest point over the free reagent in r²SCAN+rVV10 put 16 of 22 like pairs (73%) in the measured order, where the mark was 75% and chance gives 50%. No other reagent or sort of surface was tested. Si(CH₃)₄, which doesn't react, lay above SiCl₄ on 5 of the 5 fluorides that have both values, where the mark was 5 of 6. No single step's measured barrier was found. RPBE has no dispersion term, so can put a state that dispersion binds, as it does a large adsorbed molecule, far too high. The methods' agreement is therefore also counted without it. A search with twice the effort and another seed led DFT to a highest saddle or a product over 0.1 eV lower in 8 of 28 repeated cases (by up to 1.19 eV), and to another sort of outcome in 3. On bare oxides alone, it found a lower one in 4 of 7. "], "agreement": {"margin": 0.03, "all methods but RPBE": {"on_each_pair's_order": {"agree": 3, "disagree": 0}}, "all methods": {"on_each_pair's_order": {"agree": 0, "disagree": 3}}, "rev-vdW-DF2 against r²SCAN+rVV10": {"on_each_pair's_order": {"agree": 3, "disagree": 0}, "mean_difference": 0.0867, "mean_absolute_difference_as_percent_of_the_mean_size": 18.2}, "HSE06-D3(BJ) against r²SCAN+rVV10": {"on_each_pair's_order": {"agree": 3, "disagree": 0}, "mean_difference": 0.0367, "mean_absolute_difference_as_percent_of_the_mean_size": 17.6}, "ωB97M-V against r²SCAN+rVV10": {"on_each_pair's_order": {"agree": 3, "disagree": 0}, "mean_difference": -0.0533, "mean_absolute_difference_as_percent_of_the_mean_size": 9.1}, "RPBE against r²SCAN+rVV10": {"on_each_pair's_order": {"agree": 0, "disagree": 3}, "mean_difference": 0.673, "mean_absolute_difference_as_percent_of_the_mean_size": 117.0}}}]}